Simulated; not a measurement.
{"formula": "Ge3N4", "space_group": "P31c", "property": "point defect", "of": {"defect": "N vacancy", "site": ["N", "6c", 0.0032, 0.6835, 0.0428]}, "method": {"name": "DD-RSH-CAM supercell at one k-point, with the atoms held where r²SCAN left them after a search in PBEsol, and corrected for its size", "program": "VASP 6.6.1, with our DFT code for the band gap and the permittivities, and pydefect 0.10.1 for the correction", "known_error": "Seven anion vacancies' levels were 0.2 eV from measured ones on average."}, "notes": ["The remaining notes are on the crystal's structure and ground state.", "The gap in r²SCAN is typically 20 to 30% too narrow, by our tests."], "caution": "Some of these results are doubtful; see the notes after them.", "values": {"host_band_gap_eV": 4.52, "stable_charges": [1, 0, -1, -2], "further_charges_may_be_stable": true, "transition_levels": [{"charges": "+1/0", "above_valence_band_eV": 2.52, "below_conduction_band_eV": 2.0}, {"charges": "0/-1", "above_valence_band_eV": 3.15, "below_conduction_band_eV": 1.37}, {"charges": "-1/-2", "above_valence_band_eV": 4.37, "below_conduction_band_eV": 0.15}]}, "structure": {"cell": {"a": 8.215, "c": 5.94}, "sites": [["Ge", "6c", 0.0823, 0.5115, 0], ["Ge", "6c", 0.0859, 0.8326, 0.2963], ["N", "2a", 0, 0, 0.2972], ["N", "2b", "1/3", "2/3", 0.9391], ["N", "6c", 0.0032, 0.6835, 0.0428], ["N", "6c", 0.0447, 0.3884, 0.2722]], "relaxed_in": "r²SCAN", "starting_structure": "a calculated one from the Materials Project"}, "ground_state": {"method": "r²SCAN", "program": "our DFT code", "energy_above_hull_meV_per_atom": 0, "magnetic_order": "none"}, "notes_on_the_results": {"notes": ["Charges from +3 to −3 were calculated, in a supercell of 84 atoms whose images lie 10.1 Å apart. There, at one mean-value k-point, away from Γ, VASP relaxed 20 defect structures with PBEsol, and then, with r²SCAN, the best at each charge that the defect held. A relaxation stops, often at its first step in the second functional, once it is predicted to gain under 4 meV more in the first or 8 meV in the second, and that gain is counted. One that runs out of steps may have up to 50 meV left. The size correction (after Kumagai and Oba) uses a static permittivity of 9.1 to 9.2 by axis. Of three sites it is on the one that is lowest at a charge of +3, by 0.08 and 0.12 eV in PBEsol. Its other charges were started only there, and on another site its levels may differ. Of the four sites that N has, only three were calculated.", "VASP then ran DD-RSH-CAM on five of the defect's structures and on the perfect cell, with the atoms held. Those are the states that were stable in r²SCAN or might become so, and the hybrid hasn't tested any other charge. The valence-band top is the perfect cell's highest level, moved by r²SCAN's step from its k-point to the true top, and the gap of 4.5 eV is DD-RSH-CAM's by our DFT code. DD-RSH-CAM's share of exact exchange falls from 100% at short range to 21% at long range, which is the inverse of the crystal's electronic permittivity, and is half way between at 0.3 Å.", "As the Fermi level rises through the gap, the defect's charge seems to go from +1 to 0, then −1, then −2. (+1/0) lies 2.52 eV above the valence-band top and 2.00 eV below the conduction-band bottom. (0/−1) lies 3.15 eV above the valence-band top and 1.37 eV below the conduction-band bottom. (−1/−2) lies 4.37 eV above the valence-band top and 0.15 eV below the conduction-band bottom.", "Counting from the valence-band top, the study from r²SCAN's energies, in HSE06's gap of 3.8 eV, has (+1/0) at 1.85 eV; (0/−1) at 2.39 eV; (−1/−2) at 3.76 eV. That puts (+1/0) 1.94 eV, (0/−1) 1.40 eV and (−1/−2) 0.04 eV below HSE06's conduction-band bottom.", "At a charge of +1, its 3 nearest Ge (at first 1.84 Å away) move about 0.05 Å inwards. At a charge of 0, with one unpaired electron and 38% of the atoms' spin on one Ge, its 3 nearest Ge (at first 1.84 Å away) move by up to 0.2 Å inwards. At a charge of −1, its 3 nearest Ge (at first 1.84 Å away) move by up to 0.4 Å inwards. At a charge of −2, with one unpaired electron and 42% of the atoms' spin on two Ge, its 3 nearest Ge (at first 1.84 Å away) move about 0.2 Å inwards.", "That near the conduction-band bottom, and at so high a charge, (−1/−2) may not lie in the gap at all, given the error of the correction for the cell's size.", "The study in r²SCAN has these doubts, which the hybrid hasn't tested. A separate search, for the crystal's doping limits, found this defect lower, with a formation energy at the valence-band top of 4.86 eV at a charge of −1, 8.33 eV at −2 and 12.16 eV at −3, though perhaps on another site. So a stable charge or a level may be missing or wrong here."]}, "run_times": {"this_property": ["Our DFT code, r²SCAN DFPT permittivity and Born charges with their ground state (28 atoms, 80 k-points, further k-points of its own for the field's response): 53 s on 16 vCPUs (AMD EPYC).", "Our DFT code, RPA@r²SCAN dielectric matrix at one q-point with its ground state (28 atoms, 2 k-points, 1,448 empty bands, 150 eV screening cutoff): 38 s on 16 vCPUs (AMD EPYC).", "Our DFT code, DD-RSH-CAM single point (28 atoms, 36 k-points): 85 s on 16 vCPUs (AMD EPYC).", "Our DFT code, DD-RSH-CAM's screened stand-in single point with band energies (28 atoms, 36 k-points, bands at 1 k-point): 2.9 min on 16 vCPUs (AMD EPYC).", "Our DFT code, r²SCAN single point (28 atoms, 36 k-points): 20 s on 4 vCPUs (AMD EPYC).", "Our DFT code, HSE06 single point with band energies (28 atoms, 36 k-points, bands at 1 k-point): 1.8 min on 16 vCPUs (AMD EPYC).", "Our DFT code, r²SCAN single point with band energies (28 atoms, 80 k-points, bands at 4 k-points): 23 s on 4 vCPUs (AMD EPYC).", "Our DFT code, r²SCAN DFPT Γ-point phonons, permittivity and Born charges with their ground state (28 atoms, 80 k-points, further k-points of its own for the field's response): 2.8 min on 16 vCPUs (AMD EPYC).", "pydefect, finite-size charge corrections, 25 runs: 2 to 4 s each on 4 vCPUs (AMD EPYC), summing to 71 s.", "Its runs, timed or not, include those on the perfect crystal, and the semilocal search for the defect's structures."]}}